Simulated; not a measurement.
{"formula": "Rb2TeBr6", "space_group": "I4/m", "property": "lattice thermal conductivity", "of": {"temperature_K": 300}, "method": {"name": "the phonons' Boltzmann equation by relaxation times, with three-phonon and isotope scattering, and wave-like tunnelling between branches, on forces from r²SCAN+rVV10", "program": "The DFT code and phono3py 4.13, with our own scripts for the force constants", "known_error": "In our tests near 300 K, some in PBEsol, crystals that were too anharmonic for this method or had imaginary modes came out at 0.3 to 4 times the measured value."}, "notes": ["The crystal is taken as perfectly ordered, and any mixing of its elements on one kind of site, as in a solid solution, would usually lower the conductivity, and greatly if their masses differ widely.", "An element's sites are numbered in the order in which the structure lists them.", "Wavevectors q are in the reciprocal axes of the conventional cell.", "The values leave out spin–orbit coupling.", "The remaining notes are on the crystal's structure and ground state.", "The gap of a halide in r²SCAN+rVV10 is typically 25 to 35% too narrow, by our tests."], "caution": "Some of these results are doubtful; see the notes after them.", "values": {"conductivity_W_per_m_K": null}, "structure": {"cell": {"a": 7.484, "c": 10.95}, "sites": [["Rb", "4d", 0, 0.5, 0.25], ["Te", "2a", 0, 0, 0], ["Br", "4e", 0, 0, 0.248], ["Br", "8h", 0.2205, 0.287, 0]], "relaxed_in": "r²SCAN+rVV10", "starting_structure": "a calculated one from the Materials Project"}, "ground_state": {"method": "r²SCAN+rVV10", "program": "dft", "energy_above_hull_meV_per_atom": 0, "magnetic_order": "none"}, "notes_on_the_results": {"notes": ["The conductivity isn't settled, since the fitted force constants give imaginary phonons, among them one of 4i cm⁻¹ at the zone-boundary point q = (0, 0, 1) (in the Brillouin zone of I4/m), moving the atoms mostly perpendicular to c, with 86% of its kinetic energy on Br (86% on Br2) and 14% on Rb, which may be the fit's error or a real instability.", "With the imaginary modes simply left out, phono3py gives 0.27 W/(m K) at 300 K, as a mean over directions, with principal values from 0.26 to 0.28. That is by relaxation times and tunnelling, and without four-phonon scattering. It may be far off, and counts as no value. In our test in DFT, five real crystals with modes of up to 110i cm⁻¹ came out at 0.3 to 1.9 times their measured conductivities.", "In its harmonic spectrum, by frozen waves, a mode at Γ or on the zone's boundary is too soft, beside the calculation's noise, to be sure of its frequency or that it's real."]}, "run_times": {"this_property": ["Drawing of randomly displaced supercells: 1 s on 4 vCPUs (AMD EPYC).", "r²SCAN+rVV10 single point, 92 runs: from 9 s (27 atoms, 4 k-points) to 23 s (45 atoms, 2 k-points) on 4 vCPUs (AMD EPYC), summing to 24 min.", "r²SCAN+rVV10 single point, 44 runs: from 5 s (36 atoms, 4 k-points) to 14 s (27 atoms, 9 k-points) on 16 vCPUs, summing to 6.8 min.", "r²SCAN DFPT permittivity and Born charges with their ground state (9 atoms, 4×4×4 k-mesh, further k-points of its own for the field's response): 14 s on 16 vCPUs (AMD EPYC).", "phono3py, harmonic phonons, after a fit of force constants to given forces (9 atoms, 1,134 q-points): 71 s on 16 vCPUs (AMD EPYC).", "phono3py, phonon Boltzmann transport by relaxation times with three-phonon scattering, after a fit of force constants to given forces (9 atoms, 1,134 q-points): 4.3 min on 16 vCPUs (AMD EPYC).", "Together these used 5.0 vCPU-hours."]}}